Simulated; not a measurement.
{"formula": "CsLiPuCl4", "space_group": "P2_1/m", "property": "relaxed structure and formation energy", "method": {"name": "r²SCAN+rVV10", "program": "dft", "known_error": "On compounds of Pa to Cm in our tests, with or without rVV10, it missed over 50 measured formation enthalpies by 0.07 to 0.08 eV per atom and 147 volumes by 2.2% on average."}, "notes": ["A learned potential took the relaxation's first steps, and DFT finished it. No distortion of lower symmetry was looked for, except any that an order of spins or orbitals brings, so the crystal may be unstable against one.", "The values with spin–orbit coupling rest on a further run, with no atom moved and the spins started along c. All the others leave it out. With Pa to Cm we haven't tested the coupling's effect on the formation energy against measurement, and it can differ much between functionals and between programs.", "The hull is built from a list of measured and predicted phases of these elements, in the same method. Most of those were relaxed by a learned potential and then loosely by DFT, which in a few left the potential's cell as it was.", "In our tests the cohesive energies of Th to Cm missed by up to 1 eV per atom.", "The density takes Pu's mass number as 244.", "A label such as Cl1 counts that element's sites, in the structure's order.", "The formation energy is relative to bcc Cs, bcc Li, distorted δ-Pu (not its usual form, antiferromagnetic in r²SCAN+rVV10, unlike the real metal) and Cl₂ molecules.", "Our list of phases has no other structure of this formula, so none was compared.", "A partly filled 5f shell has several states in r²SCAN, and a calculation can end in one that is up to 0.1 eV per atom above the lowest, with another gap and another ranking of the magnetic orders. In our tests, r²SCAN put plutonium's dihalides, Pu₂Cl₅ and Pu₂Br₅ 50 to 150 meV per atom below mixtures of the metal and the trihalide. That is doubtful, since a study of the phase diagram of Pu and PuCl₃ found no lower chloride (Los Alamos report LADC-5728).", "The moments on plutonium are the spins alone, without the orbital moment, which opposes the spin and is usually as large or larger. The real moments on plutonium, and their order, may be quite different, or they may vanish. With five 5f electrons plutonium's real moment is about 1 μB at most, and with six it is zero, so a larger spin here doesn't mean a larger real moment.", "Plutonium has no stable isotope, so this crystal is radioactive.", "r²SCAN+rVV10 can choose the wrong magnetic order, or give one to a crystal that really has none."], "caution": "Some of these results are doubtful; see the notes after them.", "structure": {"cell": {"a": 6.078, "b": 6.834, "c": 9.924, "beta": 116.05}, "sites": [["Cs", "2e", 0.185, 0.25, 0.4238], ["Li", "2e", 0.686, 0.25, 0.8003], ["Pu", "2e", 0.3262, 0.25, 0.9657], ["Cl", "2e", 0.888, 0.25, 0.6627], ["Cl", "2e", 0.919, 0.25, 0.0521], ["Cl", "4f", 0.4326, 0.5102, 0.7708]], "relaxed_in": "r²SCAN+rVV10", "before_relaxation": {"source": "a calculated one from the Alexandria database", "space_group": "P2_1/m", "cell": {"a": 6.744, "b": 7.038, "c": 9.511, "beta": 110.09}, "sites": [["Cs", "2e", 0.2248, 0.25, 0.436], ["Li", "2e", 0.7292, 0.25, 0.8258], ["Pu", "2e", 0.298, 0.25, 0.9583], ["Cl", "2e", 0.9332, 0.25, 0.6741], ["Cl", "2e", 0.9546, 0.25, 0.0693], ["Cl", "4f", 0.4836, 0.5009, 0.795]]}}, "values": {"formation_energy_eV_per_atom": -2.251, "energy_above_hull_meV_per_atom": 28, "cohesive_energy_eV_per_atom": 3.87, "band_gap_eV": 0.49, "gap_is_direct": true, "least_direct_gap_eV": 0.49, "density_g_per_cm3": 4.71, "volume_Å3_per_atom": 26.46, "magnetic_order": "ferromagnetic", "kind_of_order_is_decided_in_this_method": false, "net_moment_μB_per_formula_unit": 6.0, "formation_energy_with_spin_orbit_eV_per_atom": -2.21, "band_gap_with_spin_orbit_eV": 0.39, "dimensions_of_bonding": 3, "is_polar": false, "nearest_neighbours_Å": {"Li–Cl": 2.2, "Pu–Cl": 2.88, "Cs–Cl": 3.31}, "neighbours": {"Cs": "11 Cl at 3.31 to 3.97 Å and 1 Li at 3.64 Å", "Li": "4 Cl (1 at 2.20, 1 at 2.27 and 2 at 2.28 Å) [LiCl₄ tetrahedron, angles 102 to 117°]", "Pu": "9 Cl at 2.88 to 3.70 Å and 2 Li at 3.26 and 3.50 Å", "Cl1": "1 Li at 2.20 Å, 1 Pu at 3.02 Å and 4 Cs (2 at 3.50, 1 at 3.56 and 1 at 3.87 Å)", "Cl2": "1 Li at 2.27 Å, 4 Pu (1 at 2.95, 1 at 3.32 and 2 at 3.70 Å) and 1 Cs at 3.31 Å", "Cl3": "1 Li at 2.28 Å, 2 Pu at 2.88 and 2.90 Å and 3 Cs (1 at 3.57, 1 at 3.76 and 1 at 3.97 Å)"}, "shortest_distances_of_other_pairs_Å": {"Pu–Pu": 3.92}, "lowest_mixture_of_other_formulas": [{"formula": "Cs3Li2Cl5", "space_group": "Imm2", "share_of_atoms": 0.476, "formation_energy_eV_per_atom": -2.257, "structure_is_from": "the Materials Project"}, {"formula": "Pu2Cl5", "space_group": "C2/c", "share_of_atoms": 0.4, "formation_energy_eV_per_atom": -2.505, "structure_is_from": "OQMD"}, {"formula": "LiCl", "space_group": "Fm-3m", "share_of_atoms": 0.095, "formation_energy_eV_per_atom": -2.126, "structure_is_from": "the Materials Project"}, {"formula": "Pu", "share_of_atoms": 0.029}], "energy_above_that_mixture_meV_per_atom": 28}, "notes_on_the_results": {"notes": ["Through its 4 Cl, Li shares a face with 1 Pu, and edges with 3 Pu. Through its 9 Cl, Pu shares faces with 1 Li and 2 Pu, edges with 3 Li and 2 Pu, and corners with 4 Pu. That count leaves out Cs.", "The magnetic order is undecided, since the lowest states are too close to rank with confidence.", "The band gap is direct, at the zone-boundary point k = (0.5, 0, −0.5). Both edges of the gap belong to the majority spin. The valence bands are as high at the zone-boundary point k = (0.5, 0, 0), to within 0.01 eV. The conduction bands are as low at the zone-boundary point k = (0, 0, 0.5), to within 0.01 eV. r²SCAN puts the filled 5f levels of plutonium too high and the empty ones too low, so the real gap may be much wider than r²SCAN's, as it was by 1.5 to 2 eV in our tests of three dioxides. Here k is in the reciprocal axes of the conventional cell.", "Spin–orbit coupling changes the gap by at most a third, and on average narrows the direct gaps by under a third of the least one, so the bands are taken not to be inverted by it."]}, "run_times": {"relaxation_and_ground_state": ["The learned potential PET-OMat, first guess at the structure, which DFT may not use (14 atoms): 11 s on 4 vCPUs (AMD EPYC).", "r²SCAN+rVV10 single point (14 atoms, 24 k-points, spin-polarised): 2.8 min on 4 vCPUs (Intel Xeon).", "r²SCAN+rVV10 single point, 23 runs (spin-polarised): from 26 s (14 atoms, 60 k-points, light settings) to 1.9 min (28 atoms, 36 k-points, light settings) on 16 vCPUs (Intel Xeon), summing to 24 min.", "r²SCAN+rVV10 relaxation, 2 runs (14 atoms, spin-polarised): 61 s (60 k-points, 2 steps) and 11 min (54 k-points, 19 steps) on 16 vCPUs (Intel Xeon).", "r²SCAN+rVV10 single point with band energies, 3 runs (14 atoms, spin-polarised): from 41 s (36 k-points, bands at 18 k-points) to 2.3 min (96 k-points, bands at 134 k-points) on 16 vCPUs (Intel Xeon), summing to 4.2 min.", "r²SCAN+rVV10+SOC single point with band energies, 2 runs (14 atoms, 36 k-points): 4.6 min (bands at 18 k-points) and 16 min (with a search for the band edges over many further k-points) on 16 vCPUs (Intel Xeon).", "Together these used 16 vCPU-hours."]}}